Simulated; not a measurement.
{"formula": "Sr6AgIn5", "space_group": "Cmmm", "property": "optical response and colour of a metal", "method": {"name": "r²SCAN", "program": "dft", "known_error": "In our tests on 21 metals, its reflectance near 633 nm missed the measured one by 4 percentage points in the median, but by 19 to 28 in copper, TiN and AuAl₂, and in an earlier test by 38 in VN."}, "notes": ["The spectrum is that of independent particles, without local fields or spin–orbit coupling. The free electrons' damping isn't calculated, but taken as 0.1 eV. The transitions between bands are smeared by 0.1 eV, and their lifetimes, which would smooth peaks and dips, are left out.", "A reflectance is a flat surface's at normal incidence, and the colour is that of its mirror reflection in daylight. They and ε are means over polarisations. The film is free-standing and has that mean ε, and the sunlight is AM1.5G. The sphere is far smaller than the wavelength, and a value for a range is a mean over photon energy.", "The lowest plasmon is taken as the first energy at which ε₁ rises through zero with an ε₂ under 2, or under 5 if that zero is sharp. The strongest peak of energy loss can lie far higher. Over 8 eV ε₁ often grazes zero, so the plasmon can be many eV wide, and another zero could have counted. Its energy hasn't been tested against measurement."], "values": {"unscreened_plasma_energy_of_free_electrons_eV": 4.11, "least_unscreened_plasma_energy_over_polarisations_eV": 3.99, "polarisation_of_plasmon_and_onset": "none, as they are those of the mean ε", "lowest_plasmon_eV": 9.99, "interband_onset_eV": null, "reflectance_percent": {"450 nm": 58, "550 nm": 59, "633 nm": 60, "650 nm": 60}, "permittivity_at_633_nm": {"ε1": -6.8, "ε2": 12}, "interband_ε2": {"0.5 eV": 60, "0.75 eV": 28, "1 eV": 22, "1.25 eV": 16, "1.5 eV": 15, "2 eV": 12, "3 eV": 5.6, "5 eV": 4.3}, "plasmonic_quality_−ε1/ε2_at_633_nm": 0.56, "colour_CIELAB": {"L*": 81, "a*": 0, "b*": 1, "C*": 1}, "sunlight_absorbed_by_an_opaque_piece_percent": 35, "daylight_through_a_10_nm_film_percent": 37, "width_of_hyperbolic_range_eV": 0.0, "absorption_of_a_small_sphere_in_water_um2_per_um3": {"400 to 700 nm": 30, "700 to 1350 nm": 7.0}, "mean_interband_ε2_from_800_to_2500_nm": 24}, "structure": {"cell": {"a": 5.65, "b": 16.979, "c": 8.212}, "sites": [["Sr", "4k", 0, 0, 0.2436], ["Sr", "8n", 0, 0.3375, 0.249], ["Ag", "2b", 0.5, 0, 0], ["In", "2c", 0.5, 0, 0.5], ["In", "4i", 0, 0.1746, 0], ["In", "4j", 0, 0.1688, 0.5]], "relaxed_in": "r²SCAN", "starting_structure": "a calculated one from the Alexandria database"}, "ground_state": {"method": "r²SCAN", "program": "dft", "energy_above_hull_meV_per_atom": 33, "magnetic_order": "none"}, "notes_on_the_results": {"notes": ["The free electrons' plasma energy is 4.11 eV (4.2 along a, 4.2 along b and 4.0 along c). With the transitions between bands, the lowest plasmon lies at 9.99 eV, where the mean ε₁ rises through zero and ε₂, with the free electrons' part, is 0.37.", "Up to 8 eV, the mean ε₂ of the transitions between bands has local peaks of 4.3 at 5.0 eV and 2.1 at 7.6 eV. It is already over 1 at 0.3 eV, the lowest energy that is looked at, so no onset is given. A clear window, in which it stays under 1 just above the plasmon, is looked for only where the plasmon lies under 5 eV.", "At 633 nm, depending on the polarisation, it reflects 61% along a, 59% along b and 59% along c, a contrast of 3 points by the unrounded values.", "Between 0.5 and 5 eV, a small sphere of it in water absorbs with its most prominent peak at 3.88 eV, where its cross-section for each volume is 101 μm² per μm³ and ε is −2.2 + 3.4i for the polarisation that absorbs most. The sphere's plasmon needs ε₁ near −3.5 and a small ε₂."]}, "run_times": {"this_property": ["r²SCAN single point with independent-particle optics (12 atoms, 160 k-points, 80-point k-mesh for the optics, 208 bands, k·p interpolation between the k-points): 3.1 min on 4 vCPUs (AMD EPYC)."]}}